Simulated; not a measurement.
{"formula": "Rb2Ba(CO3)2", "space_group": "R-3m", "property": "refractive index and optical absorption", "method": {"name": "r²SCAN by independent particles, moved to HSE06's gap, without excitons, local fields, phonons or spin–orbit coupling", "program": "dft", "known_error": "In our tests on 54 crystals with direct gaps over 1.2 eV, it missed the refractive index measured below the gap by 3% on average, while Abbe numbers were about a quarter too high, and absorption near the edge was often only half the measured."}, "notes": ["Local fields, which are strong in a molecule or a molecular ion, would lower the index most along its bonds, and can halve the birefringence, though they hardly changed a carbonate's.", "The remaining notes are on the crystal's structure and ground state.", "The gap in r²SCAN is typically 20 to 30% too narrow, by our tests."], "structure": {"cell": {"a": 5.668, "c": 20.441}, "sites": [["Rb", "6c", 0, 0, 0.2016], ["Ba", "3a", 0, 0, 0], ["C", "6c", 0, 0, 0.4194], ["O", "18h", 0.1315, 0.8685, 0.5807]], "relaxed_in": "r²SCAN", "starting_structure": "a calculated one, made by putting other elements into a structure from the Materials Project or the Crystallography Open Database and relaxing it with the learned potential PET-OMat"}, "values": {"refractive_index_at_long_wavelengths": 1.58, "electronic_permittivity": 2.5, "refractive_index_at_589_nm": 1.59, "refractive_index_at_589_nm_by_polarisation": {"across c": 1.63, "along c": 1.51}, "birefringence_at_long_wavelengths": 0.116, "birefringence_at_589_nm": 0.122, "abbe_number": 63, "onset_of_direct_absorption_at_1_per_μm_eV": 6.84, "onset_above_band_gap_eV": 1.49, "onset_of_direct_absorption_at_10_per_μm_eV": 7.78, "direct_absorption_at_589_nm_per_μm": 0, "efficiency_of_an_ideal_solar_cell_0.5_μm_thick_by_direct_absorption_percent": 0.0}, "ground_state": {"method": "r²SCAN", "program": "dft", "energy_above_hull_meV_per_atom": 25, "magnetic_order": "none"}, "notes_on_the_results": {"notes": ["Every transition is moved up by 1.20 eV, which makes the least direct gap 5.35 eV, as in HSE06. That is also its band gap.", "The transition across r²SCAN's least direct gap, at Γ, is forbidden or nearly so: its Kane energy 2|p|²/m is under 0.01 eV. The first transition at that point whose mean Kane energy is 1 eV or more lies 1.69 eV higher.", "Direct absorption that is under 1 per μm, but can still matter in a thick piece, begins at the least direct gap of 5.35 eV.", "Some polarisation reaches 1 per μm at 6.81 eV, and at 7.03 eV all of them do, a spread of 0.22 eV. By axis, it is first reached at 6.81 eV across c and 7.03 eV along c.", "Up to 12 eV, the mean ε₂, smoothed by 0.1 eV, has peaks of 4.9 at 8.9 eV and 1.9 at 11.3 eV.", "The onsets share the error of HSE06's gap. In our tests on crystals other than halides to which it gave 4 to 6 eV, HSE06 missed 14 measured band gaps by 0.4 eV on average, nearly always too narrow, and 28 edges of absorption by as much, either way."]}, "run_times": {"this_property": ["HSE06 single point with band energies (11 atoms, 36 k-points, bands at 2 k-points): 13 s on 16 vCPUs (AMD EPYC).", "r²SCAN single point with independent-particle optics (11 atoms, 108 k-points, 80 bands, k·p interpolation between the k-points): 20 s on 4 vCPUs (Intel Xeon).", "r²SCAN single point with independent-particle optics (11 atoms, 108 k-points, 1 k-point for the optics, 27 empty bands): 12 s on 4 vCPUs (Intel Xeon).", "Together these used 5.6 vCPU-minutes."]}}